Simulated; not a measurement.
{"formula": "FeScO2Cl2", "space_group": "Pmm2", "property": "magnetic ground state among collinear orders", "method": {"name": "r²SCAN+U+rVV10 (U = 2.5 eV on Fe)", "program": "dft", "known_error": "On oxides and halides with a U in our tests, it told rightly whether a magnet has a net moment or is an antiferromagnet in 158 of 184, missed measured ordered moments by 0.3 μB on average, and gave an order to 10 of 11 that really have none. Its competing phases and elements may have used any of our builds. Put on one zero, their energies agreed within 0.13 meV per atom in nine of ten, but about one magnetic run in fifty ended in another state."}, "notes": ["The moments are spins alone, and a site's is that within a sphere whose radius is about 0.4 of its atom's shortest bond.", "A label such as O2 counts that element's sites, in the structure's order.", "In our tests on oxides, the gap in r²SCAN with a U missed measured ones by 0.5 eV on average, and was about as often too wide as too narrow."], "caution": "Some of these results are doubtful; see the notes after them.", "values": {"magnetic_order": "antiferromagnetic", "kind_of_order_is_decided_in_this_method": true, "net_moment_μB_per_formula_unit": 0.0, "site_moments_μB": {"Fe": [3.93, -3.93], "O2": [0.18, -0.18, 0.0], "Cl2": [0.18, -0.18, 0.0]}, "list_of_orders": [{"order": "the ground state's order (spins opposed in half of the Fe–Fe pairs at 3.38 Å, all at 3.89 Å and all at 7.98 Å)", "energy_meV_per_magnetic_atom": -96}, {"order": "spins opposed in all of the Fe–Fe pairs at 3.38 Å, all at 3.89 Å and none at 7.98 Å", "energy_meV_per_magnetic_atom": -95}, {"order": "spins opposed in all of the Fe–Fe pairs at 3.38 Å, all at 3.89 Å and all at 7.98 Å", "energy_meV_per_magnetic_atom": -94}, {"order": "spins opposed in none of the Fe–Fe pairs at 3.38 Å, all at 3.89 Å and none at 7.98 Å", "energy_meV_per_magnetic_atom": -93}, {"order": "parallel spins", "energy_meV_per_magnetic_atom": 0}]}, "structure": {"cell": {"a": 3.381, "b": 3.876, "c": 7.979}, "sites": [["Fe", "1a", 0, 0, 0], ["Sc", "1d", 0.5, 0.5, 0.2306], ["O", "1b", 0, 0.5, 0.0675], ["O", "1c", 0.5, 0, 0.1538], ["Cl", "1b", 0, 0.5, 0.4594], ["Cl", "1c", 0.5, 0, 0.7878]], "relaxed_in": "r²SCAN+U+rVV10 (U = 2.5 eV on Fe)", "starting_structure": "a calculated one from the Open Quantum Materials Database"}, "ground_state": {"method": "r²SCAN+U+rVV10", "program": "dft", "energy_above_hull_meV_per_atom": 29}, "notes_on_the_results": {"notes": ["By their coarse meshes of k-points, the list's energies can be several meV off.", "Spins are opposed in half of the Fe–Fe pairs at 3.38 Å and in all at 3.88 Å. The pairs that O bridges at over 140° are Fe–O–Fe at 3.88 Å (149°), all opposed.", "This is the lowest state found from 11 collinear starts. The list's distances and energies, per Fe, are from rougher runs with fewer k-points, on the structure relaxed from parallel spins. With the two compared states relaxed and with the full k-points, this state lies 98 meV per Fe below parallel spins. The list leaves out further states, from −93 up."]}}